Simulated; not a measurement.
{"formula": "CuAlTeS", "space_group": "Cc", "property": "point defect", "of": {"defect": "Cu vacancy"}, "method": {"name": "DD-RSH-CAM supercell at one k-point, with the atoms held where r²SCAN left them after a search in PBEsol, and corrected for its size", "program": "VASP 6.6.1, with our DFT code for the band gap and the permittivities, and pydefect 0.10.1 for the correction"}, "notes": ["Charges from +1 to −1 were calculated, in a supercell of 48 atoms whose images lie 10.5 Å apart. There, at one mean-value k-point, away from Γ, VASP relaxed six defect structures with PBEsol, and then, with r²SCAN, the best at each charge that the defect held. A relaxation stops, often at its first step in the second functional, once it is predicted to gain under 4 meV more in the first or 8 meV in the second, and that gain is counted. One that runs out of steps may have up to 50 meV left. The size correction (after Kumagai and Oba) uses a static permittivity of 9.3 to 9.8 by axis.", "The remaining notes are on the crystal's structure and ground state.", "r²SCAN puts Cu's and Ag's filled d levels too high, so such a compound's gap is typically 0.6 to 1.1 eV too narrow, and can close."], "caution": "Some of these results are doubtful; see the notes after them.", "structure": {"cell": {"a": 8.003, "b": 8.001, "c": 6.83, "beta": 124.73}, "sites": [["Cu", "4a", 0, 0.1511, 0], ["Al", "4a", 0.0449, 0.3941, 0.4986], ["Te", "4a", 0.148, 0.121, 0.7497], ["S", "4a", 0.15, 0.3788, 0.249]], "relaxed_in": "r²SCAN", "starting_structure": "a calculated one from the Open Quantum Materials Database"}, "values": {"stable_charges": null, "transition_levels": null}, "ground_state": {"method": "r²SCAN", "program": "our DFT code", "energy_above_hull_meV_per_atom": 45, "magnetic_order": "none"}, "notes_on_the_results": {"notes": ["VASP then ran DD-RSH-CAM on two of the defect's structures and on the perfect cell, with the atoms held. Those are the states that were stable in r²SCAN or might become so, and the hybrid hasn't tested any other charge. The valence-band top is the perfect cell's highest level, moved by r²SCAN's step from its k-point to the true top, and the gap of 3.0 eV is DD-RSH-CAM's by our DFT code. These values leave out spin–orbit coupling, which narrows the ground state's gap by 0.02 eV. DD-RSH-CAM's share of exact exchange falls from 100% at short range to 13% at long range, which is the inverse of the crystal's electronic permittivity, and is half way between at 0.4 Å. In our tests DD-RSH-CAM gives Cu₂O its measured gap, but makes those of CuCl, CuBr and CuI 0.5 to 0.8 eV too wide.", "Its levels in DD-RSH-CAM aren't settled, since at a charge of 0 a carrier has a wide orbital, which in so small a cell gains up to 0.2 eV too much by exchange with itself.", "Counting from the valence-band top, the study from r²SCAN's energies, in HSE06's gap of 2.5 eV, has (0/−1) shallow, about 0.075 eV from the valence-band top by a hydrogen-like model.", "These further numbers aren't settled. By DD-RSH-CAM's own states, at 0 and −1, (0/−1) lies 0.26 eV above the valence-band top. The energy of so spread a hole depends on the cell. At its one k-point, the perfect crystal's highest filled level lies 0.22 eV below the valence-band top, and the hole gains up to 0.24 eV by exchange with itself."], "on_the_method": {"known_error": "This sort of defect wasn't checked systematically, but donors' levels deeper than 0.1 eV were 0.4 eV from measured ones on average, and anion vacancies' 0.2 eV."}}, "run_times": {"this_property": ["Our DFT code, r²SCAN DFPT permittivity and Born charges with their ground state (8 atoms, 80 k-points, 288-point k-mesh for the density and further k-points of its own for the field's response): 57 s on 16 vCPUs (AMD EPYC).", "Our DFT code, RPA@r²SCAN dielectric matrix at one q-point with its ground state (8 atoms, 4 k-points, 750 empty bands, 150 eV screening cutoff): 12 s on 16 vCPUs (AMD EPYC).", "Our DFT code, DD-RSH-CAM single point (8 atoms, 60 k-points): 34 s on 16 vCPUs (AMD EPYC 9R45).", "Our DFT code, DD-RSH-CAM's screened stand-in single point with band energies (8 atoms, 60 k-points, bands at 2 k-points): 93 s on 16 vCPUs (Intel Xeon).", "Our DFT code, r²SCAN single point (8 atoms, 60 k-points): 6 s on 4 vCPUs (AMD EPYC 9R45).", "Our DFT code, HSE06 single point with band energies (8 atoms, 60 k-points, bands at 2 k-points): 96 s on 16 vCPUs (Intel Xeon).", "Our DFT code, r²SCAN single point with band energies (8 atoms, 5×5×5 k-mesh, bands at 4 k-points): 8 s on 4 vCPUs (AMD EPYC 9R45).", "Our DFT code, r²SCAN DFPT Γ-point phonons, permittivity and Born charges with their ground state (8 atoms, 80 k-points, 288-point k-mesh for the density and further k-points of its own for the field's response): 86 s on 16 vCPUs (AMD EPYC).", "pydefect, finite-size charge corrections, 6 runs: 2 s each on 4 vCPUs (AMD EPYC), summing to 12 s.", "Its runs, timed or not, include those on the perfect crystal, and the semilocal search for the defect's structures."]}}